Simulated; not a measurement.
{"formula": "BaTi2O5", "space_group": "C2", "property": "band gap", "method": {"name": "HSE06, without phonons or spin–orbit coupling, but for the values that name the coupling", "program": "dft", "known_error": "In our tests on 25 oxides of early transition metals to which it gave 2 to 4 eV, HSE06 missed the measured gap, mostly an edge of absorption, by 0.4 eV on average, and was usually too wide."}, "notes": ["Coordinates of k are in the reciprocal axes of the conventional cell."], "structure": {"cell": {"a": 16.902, "b": 3.926, "c": 9.475, "beta": 102.98}, "sites": [["Ba", "2a", 0, 0, 0], ["Ba", "4c", 0.1317, 0.9979, 0.4836], ["Ti", "4c", 0.0387, 0.4714, 0.7095], ["Ti", "4c", 0.1665, 0.5054, 0.1955], ["Ti", "4c", 0.2064, 0.5098, 0.8729], ["O", "2b", 0, 0.51, 0.5], ["O", "4c", 0.035, 0.0162, 0.7093], ["O", "4c", 0.0577, 0.5111, 0.2111], ["O", "4c", 0.1084, 0.5051, 0.9263], ["O", "4c", 0.1525, 0.5059, 0.6858], ["O", "4c", 0.1753, 0.0065, 0.1627], ["O", "4c", 0.2109, 0.5032, 0.3776], ["O", "4c", 0.2352, 0.0073, 0.8991]], "relaxed_in": "r²SCAN", "starting_structure": "a measured one from the Crystallography Open Database"}, "values": {"band_gap_eV": 3.68, "gap_type": "indirect", "valence_top_at": "zone-boundary point k = (0.5, 0.5, −0.5)", "conduction_bottom_at": "zone-boundary point k = (1, 0, −0.5)", "least_direct_gap_eV": 4.21, "least_direct_gap_at": "zone-boundary point k = (1, 0, −0.5)", "band_gap_with_spin_orbit_eV": 3.68}, "measured": ["The measured optical gap is about 3.4 eV, at an unstated temperature, from the optical absorption edge, on a single crystal, taken here to be of the form with space group C2 (Akishige, Japanese Journal of Applied Physics, 2005).", "A measured optical gap includes the effect of vibrations, which usually narrow it, by as much as 1 eV in the widest gaps. The exciton's binding lowers it too, and only some calculations include that. It can lie above a calculated one where the gap is indirect or forbidden, or where it is read from a Tauc plot, which depends on the kind of transition that is assumed."], "ground_state": {"method": "r²SCAN", "program": "dft", "energy_above_hull_meV_per_atom": 5, "band_gap_eV": 2.57, "magnetic_order": "none"}, "notes_on_the_results": {"notes": ["Spin–orbit coupling doesn't change the gap in r²SCAN on this structure, and so is taken not to change HSE06's."]}, "run_times": {"this_property": ["HSE06 single point with band energies (24 atoms, 36 k-points, bands at 3 k-points): 5.5 min on 16 vCPUs (AMD EPYC).", "r²SCAN+SOC single point with band energies (24 atoms, 36 k-points, with a search for the band edges): 9.3 min on 16 vCPUs (AMD EPYC).", "Together these used 3.9 vCPU-hours.", "Of these, the runs added for a study of the band edges with spin–orbit coupling used 2.5 vCPU-hours."]}}